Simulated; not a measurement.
{"material": "amorphous SiO₂/largely crystalline HfO₂ with an oxide layer of 50% B and 50% Pa, at 3.6×10¹⁴ cations/cm²", "family": "thinner and thicker dipole layers between amorphous silica and largely crystalline hafnia", "design": {"dopant": "Pa", "codopant": "B", "share": 50, "cations": 4}, "added_cations_1e14_per_cm2": {"B": 1.81, "Pa": 1.81}, "method": "Learned potentials made this structure. NEP89 quenched the two films, and PET-MAD relaxed them, and then, with every mass set to 25 u, melted the middle of the stack at 5000 K, held it at 3200 K for 4.5 ps, cooled it to 1400 K in 9 ps and then to 100 K, and relaxed it. r²SCAN at 500 eV (PAW, Γ point, dipole correction) then relaxed it for up to 12 steps, towards 0.12 eV/Å. Atoms tagged 0 stayed where the potentials put them, and those tagged 2 moved as one body. The undoped stacks' and crystalline oxides' values were calculated beforehand in the DFT code, with the same PAW files. A threshold shift is the vacuum step of a blank, which is the same stack with a layer of HfO₂, less this stack's. The blank's layer has as many cations as this one. What HSE06 adds to the blank is taken from a blank with eight. No cell was tested for whether bonds still join the silica to the hafnia.", "check_against_measurements": "At this dose the method failed its check. With La, Al and Y, mean shifts from the blank were 0.165 V off, where predicting no shift gives 0.166, though the three came out in the measured order. From the stack with no layer, which wasn't the check's zero, they were 0.05 V off. The measured values were interpolated or scaled from other doses, and the other elements and quantities are unchecked at this one. No measured shift was compared for B. No measured shift was compared for Pa.", "limits": "There is no silicon channel, gate metal or fixed charge, and the layer was put at the interface by hand. The potentials have no explicit long-range electrostatics. PET-MAD's energies favour large dipoles more than r²SCAN's do, so it probably exaggerates differences between layers. The slab's free faces can set its gap. The melt's height is fixed by an assumed volume for each oxide, which the added thickness mostly repeats.", "note": "This is one small glass. Its step scatters from glass to glass by 0.6 to 1.2 V, depending on the layer, so only the mean of many is a prediction. A state's shares are as the DFT code divides it among the atoms, and another division would give other shares.", "zero_of_the_shifts": "The blank only adds HfO₂ to HfO₂, which should shift nothing, yet its vacuum step lies 0.21 ± 0.05 V from that of the stack with no layer, for an unknown cause. So the zero of these shifts is unsure by about that much, and those from the blank were mostly more negative than the measured ones.", "threshold_shift_of_all_cells_V": {"mean": -0.231, "standard_error": 0.065, "cells": 126, "mean_from_the_stack_with_no_layer": -0.014}, "r2SCAN": {"vacuum_step_hafnia_less_silica_eV": 1.136, "slab_gap_eV": 1.953, "highest_filled_state_shares": {"Si": 0.0, "O": 0.95, "Hf": 0.04, "B": 0.0, "Pa": 0.0}, "lowest_empty_state_shares": {"Si": 0.0, "O": 0.11, "Hf": 0.0, "B": 0.0, "Pa": 0.88}, "threshold_shift_V": -1.738, "largest_force_left_eV_per_angstrom": 0.063, "dopants": {"B": {"effective_coordination_number": 2.93, "oxygen_bond_angstrom": 1.369, "share_of_its_oxygens_on_Si": 0.0, "share_of_its_oxygens_on_Hf": 0.83}, "Pa": {"effective_coordination_number": 5.04, "oxygen_bond_angstrom": 2.153, "share_of_its_oxygens_on_Si": 0.55, "share_of_its_oxygens_on_Hf": 0.36}}, "Si_O_Si_bridges": 42, "oxygens_on_one_Si": 11, "O_O_bonds": 0}, "structure_from_the_learned_potentials": {"cell_angstrom": [10.5, 10.5, 28.0], "elements": "Si Si O O O O O Si O O Si O O O Si O O O Si O O Si Si O O O O Si O O O O Si O Si O Si O Si O O O O O Si O Si Si Si O O Si Si O O O O O O Si O O O O O Si O Si Si O Si O O O O Hf O Hf Hf Hf O O O O O O Hf Hf Hf O O O Hf Hf Hf O O O O O Hf O O O O Hf Hf O O Hf O Hf O O O Hf Hf O O O Hf Hf O O Hf O Hf Hf O Hf O Hf O O O O O O O O O O O O O O O B Pa B O Pa O O O O", "tags": "000111010100000011001001000110110001111011011111100000000101101100010110222122122112112112122112112122221111222212121212121111222122111111112222111111111111", "positions_angstrom": [[7.484, 8.54, 6.264], [7.099, 0.85, 6.252], [1.597, 6.34, 5.921], [0.379, 0.642, 10.987], [6.191, 7.993, 16.677], [6.044, 8.882, 11.625], [4.735, 9.194, 8.93], [9.92, 9.845, 10.718], [6.748, 2.186, 5.386], [8.524, 9.806, 11.485], [2.865, 2.581, 6.388], [6.34, 3.605, 7.496], [8.898, 7.745, 6.31], [1.711, 3.65, 5.952], [1.023, 4.974, 6.563], [5.766, 0.5, 7.152], [0.603, 6.698, 14.466], [8.698, 4.875, 12.828], [5.43, 6.338, 6.027], [4.28, 2.982, 5.748], [4.832, 3.845, 11.816], [6.027, 9.98, 8.402], [9.657, 0.68, 8.082], [9.85, 2.941, 11.454], [5.428, 6.012, 7.642], [2.886, 7.628, 7.878], [1.308, 4.886, 8.165], [0.952, 5.096, 14.348], [1.683, 6.62, 10.349], [9.919, 5.189, 6.371], [6.691, 0.155, 9.715], [0.862, 4.755, 12.728], [6.574, 5.019, 8.279], [10.076, 2.051, 8.877], [5.82, 3.424, 5.955], [1.617, 2.951, 10.152], [6.953, 10.162, 11.254], [2.341, 4.927, 15.115], [1.762, 8.018, 11.243], [6.456, 7.503, 5.597], [3.626, 4.595, 9.599], [10.031, 5.217, 10.396], [7.07, 8.876, 7.812], [2.442, 8.082, 12.693], [4.822, 4.986, 10.662], [6.243, 4.891, 9.843], [9.941, 4.504, 11.94], [5.438, 4.036, 13.308], [6.802, 1.404, 13.748], [3.097, 2.569, 7.988], [2.08, 8.963, 5.792], [1.762, 10.338, 6.622], [2.645, 7.499, 6.273], [8.332, 1.097, 7.272], [2.472, 10.2, 8.066], [7.482, 9.965, 5.452], [10.321, 6.966, 8.322], [2.643, 8.968, 10.3], [4.007, 6.961, 5.584], [0.521, 6.015, 9.443], [6.683, 0.901, 12.222], [2.395, 1.121, 5.868], [9.565, 9.948, 9.129], [4.528, 6.433, 11.282], [0.201, 0.15, 6.952], [9.241, 6.435, 7.2], [7.943, 5.784, 7.892], [0.212, 2.136, 10.389], [3.154, 8.936, 8.8], [0.222, 8.535, 11.2], [2.5, 3.654, 9.036], [5.884, 4.93, 5.299], [5.484, 4.17, 20.684], [5.486, 7.67, 20.678], [8.012, 0.676, 20.878], [10.304, 4.584, 18.48], [8.009, 7.674, 20.875], [4.228, 0.67, 22.261], [10.238, 0.881, 18.674], [9.477, 4.172, 22.273], [2.758, 7.667, 20.868], [0.114, 9.22, 14.886], [10.255, 4.224, 15.036], [0.237, 0.683, 20.68], [6.623, 9.395, 19.034], [9.858, 6.368, 17.588], [4.229, 4.168, 22.267], [2.706, 0.026, 17.538], [9.357, 0.076, 15.72], [5.518, 2.422, 22.641], [4.474, 3.666, 14.544], [0.233, 4.17, 20.69], [9.478, 7.673, 22.262], [4.069, 5.366, 16.027], [6.458, 4.184, 17.961], [3.078, 2.416, 22.696], [8.515, 0.413, 17.615], [4.67, 0.696, 17.54], [0.269, 9.424, 22.624], [6.812, 2.514, 19.132], [1.646, 9.42, 21.157], [0.236, 7.669, 20.68], [2.762, 0.673, 20.871], [3.079, 9.418, 22.682], [8.403, 4.253, 17.263], [6.563, 0.792, 18.248], [4.669, 2.123, 16.002], [5.489, 0.964, 14.548], [8.328, 5.928, 22.695], [9.481, 0.674, 22.265], [5.488, 0.68, 20.682], [1.642, 2.42, 21.17], [1.481, 7.741, 16.624], [5.517, 9.421, 22.629], [6.53, 5.974, 18.946], [6.894, 5.922, 21.167], [9.876, 7.422, 15.974], [8.009, 4.173, 20.887], [1.449, 5.838, 19.127], [3.079, 5.923, 22.693], [2.171, 7.544, 18.434], [6.896, 9.424, 21.165], [6.5, 8.476, 14.387], [8.254, 1.149, 14.446], [5.493, 7.743, 18.495], [2.872, 9.884, 15.667], [4.226, 7.667, 22.257], [1.641, 5.917, 21.169], [8.33, 9.423, 22.693], [2.044, 8.375, 14.762], [0.268, 5.925, 22.641], [6.894, 2.424, 21.172], [2.66, 2.017, 16.563], [3.862, 6.509, 17.699], [6.752, 3.065, 13.561], [3.862, 7.172, 14.761], [8.28, 8.863, 15.966], [1.371, 9.504, 18.909], [3.759, 8.901, 18.424], [9.706, 2.666, 18.876], [8.33, 2.422, 22.701], [5.517, 5.921, 22.633], [0.27, 2.42, 22.644], [2.758, 4.169, 20.884], [8.428, 6.5, 15.031], [1.797, 1.798, 18.705], [5.949, 5.572, 13.433], [1.916, 2.618, 17.557], [5.126, 7.582, 13.05], [6.967, 8.393, 15.672], [4.493, 3.816, 17.305], [8.13, 4.516, 15.072], [6.543, 2.279, 16.673], [0.469, 0.545, 16.827], [1.27, 3.782, 17.454], [6.206, 5.138, 16.066]]}, "structure_after_r2SCAN": {"cell_angstrom": [10.5, 10.5, 28.0], "elements": "Si Si O O O O O Si O O Si O O O Si O O O Si O O Si Si O O O O Si O O O O Si O Si O Si O Si O O O O O Si O Si Si Si O O Si Si O O O O O O Si O O O O O Si O Si Si O Si O O O O Hf O Hf Hf Hf O O O O O O Hf Hf Hf O O O Hf Hf Hf O O O O O Hf O O O O Hf Hf O O Hf O Hf O O O Hf Hf O O O Hf Hf O O Hf O Hf Hf O Hf O Hf O O O O O O O O O O O O O O O B Pa B O Pa O O O O", "tags": "000111010100000011001001000110110001111011011111100000000101101100010110222122122112112112122112112122221111222212121212121111222122111111112222111111111111", "positions_angstrom": [[7.484, 8.54, 6.264], [7.099, 0.85, 6.252], [1.597, 6.34, 5.921], [0.362, 0.646, 10.984], [5.977, 8.166, 16.545], [5.947, 8.976, 11.571], [4.735, 9.194, 8.93], [9.865, 9.873, 10.724], [6.748, 2.186, 5.386], [8.465, 9.884, 11.49], [2.865, 2.581, 6.388], [6.34, 3.605, 7.496], [8.898, 7.745, 6.31], [1.711, 3.65, 5.952], [1.023, 4.974, 6.563], [5.766, 0.5, 7.152], [0.39, 6.83, 14.278], [8.53, 4.87, 12.734], [5.43, 6.338, 6.027], [4.28, 2.982, 5.748], [4.636, 3.925, 11.72], [6.027, 9.98, 8.402], [9.657, 0.68, 8.082], [9.785, 2.934, 11.42], [5.428, 6.012, 7.642], [2.886, 7.628, 7.878], [1.308, 4.886, 8.165], [0.743, 5.229, 14.281], [1.626, 6.605, 10.368], [9.919, 5.189, 6.371], [6.692, 0.197, 9.679], [0.711, 4.77, 12.687], [6.574, 5.019, 8.279], [10.076, 2.051, 8.877], [5.82, 3.424, 5.955], [1.607, 2.97, 10.152], [6.892, 10.233, 11.239], [2.138, 5.119, 15.035], [1.686, 8.027, 11.213], [6.456, 7.503, 5.597], [3.607, 4.652, 9.477], [9.944, 5.2, 10.341], [7.07, 8.876, 7.812], [2.388, 8.145, 12.64], [4.758, 5.067, 10.578], [6.218, 4.902, 9.834], [9.801, 4.503, 11.898], [5.205, 4.141, 13.224], [6.598, 1.539, 13.663], [3.097, 2.569, 7.988], [2.08, 8.963, 5.792], [1.762, 10.338, 6.622], [2.645, 7.499, 6.273], [8.332, 1.097, 7.272], [2.472, 10.2, 8.066], [7.482, 9.965, 5.452], [10.321, 6.966, 8.322], [2.575, 8.961, 10.265], [4.007, 6.961, 5.584], [0.475, 6.003, 9.453], [6.564, 1.007, 12.138], [2.395, 1.121, 5.868], [9.537, 9.955, 9.126], [4.473, 6.541, 11.117], [0.201, 0.15, 6.952], [9.241, 6.435, 7.2], [7.943, 5.784, 7.892], [0.2, 2.145, 10.393], [3.154, 8.936, 8.8], [0.146, 8.536, 11.167], [2.482, 3.661, 9.024], [5.884, 4.93, 5.299], [5.164, 4.357, 20.541], [5.166, 7.858, 20.534], [7.691, 0.864, 20.735], [10.068, 4.755, 18.353], [7.688, 7.862, 20.732], [3.907, 0.858, 22.118], [9.995, 1.04, 18.523], [9.157, 4.36, 22.13], [2.437, 7.854, 20.725], [-0.077, 9.345, 14.742], [10.03, 4.424, 15.02], [-0.084, 0.87, 20.537], [6.356, 9.583, 18.885], [9.603, 6.523, 17.42], [3.908, 4.356, 22.124], [2.473, 0.207, 17.437], [9.169, 0.205, 15.583], [5.197, 2.61, 22.498], [4.2, 3.793, 14.414], [-0.087, 4.358, 20.547], [9.157, 7.861, 22.119], [3.861, 5.535, 15.944], [6.191, 4.356, 17.888], [2.758, 2.604, 22.553], [8.285, 0.566, 17.439], [4.453, 0.858, 17.392], [-0.051, 9.612, 22.481], [6.531, 2.676, 18.985], [1.325, 9.608, 21.014], [-0.085, 7.856, 20.536], [2.441, 0.861, 20.728], [2.758, 9.606, 22.539], [8.135, 4.426, 17.165], [6.34, 0.961, 18.091], [4.433, 2.271, 15.877], [5.267, 1.088, 14.418], [8.007, 6.116, 22.552], [9.16, 0.862, 22.122], [5.168, 0.868, 20.539], [1.321, 2.608, 21.027], [1.242, 7.836, 16.479], [5.196, 9.609, 22.486], [6.252, 6.16, 18.804], [6.573, 6.11, 21.023], [9.641, 7.527, 15.794], [7.688, 4.361, 20.744], [1.171, 6.02, 18.981], [2.758, 6.111, 22.55], [1.918, 7.719, 18.314], [6.576, 9.612, 21.022], [6.331, 8.591, 14.246], [8.052, 1.315, 14.355], [5.244, 7.937, 18.37], [2.652, 10.035, 15.56], [3.906, 7.855, 22.113], [1.321, 6.105, 21.026], [8.01, 9.611, 22.55], [1.842, 8.518, 14.696], [-0.053, 6.112, 22.498], [6.573, 2.612, 21.029], [2.428, 2.191, 16.43], [3.616, 6.68, 17.583], [6.521, 3.193, 13.472], [3.746, 7.332, 14.664], [8.09, 8.984, 15.818], [1.105, 9.676, 18.756], [3.506, 9.078, 18.281], [9.48, 2.827, 18.693], [8.009, 2.61, 22.557], [5.197, 6.109, 22.49], [-0.051, 2.608, 22.5], [2.437, 4.357, 20.741], [8.182, 6.575, 14.882], [1.545, 1.953, 18.559], [5.728, 5.674, 13.332], [1.679, 2.789, 17.425], [4.961, 7.672, 12.963], [6.773, 8.532, 15.551], [4.255, 3.97, 17.186], [7.891, 4.61, 15.024], [6.32, 2.47, 16.501], [0.254, 0.7, 16.672], [1.056, 3.964, 17.34], [5.987, 5.267, 15.944]]}, "run_times": ["melt and quench of 2 cells with the learned potential PET-MAD, 64 runs (156 atoms): 2,902 to 4,770 s each on 4 vCPUs (AMD EPYC).", "r²SCAN relaxation, 127 runs (156 atoms): 248 to 3,036 s each on 16 vCPUs (AMD EPYC, Intel Xeon).", "HSE06 single point, 4 runs (156 atoms): 382 to 562 s each on 16 vCPUs (AMD EPYC)."]}